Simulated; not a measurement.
{"material": "amorphous SiO₂/largely crystalline HfO₂ with an oxide layer of 50% Ac and 50% P", "family": "dipole layers between amorphous silica and largely crystalline hafnia", "design": {"dopant": "P", "codopant": "Ac", "share": 50}, "added_cations_1e14_per_cm2": {"Ac": 3.63, "P": 3.63}, "method": "Learned potentials made this structure. NEP89 quenched the two films, and PET-MAD relaxed them, and then, with every mass set to 25 u, melted the middle of the stack at 5000 K, held it at 3200 K for 4.5 ps, cooled it to 1400 K in 9 ps and then to 100 K, and relaxed it. r²SCAN at 500 eV (PAW, Γ point, dipole correction) then relaxed it for up to 12 steps, towards 0.12 eV/Å. Atoms tagged 0 stayed where the potentials put them, and those tagged 2 moved as one body. The undoped stacks' and crystalline oxides' values were calculated beforehand in the DFT code, with the same PAW files. A threshold shift is the vacuum step of a blank, which is the same stack with a layer of HfO₂, less this stack's. In trials with P alone, no chain of bonds joined the silica to the hafnia in 3 of 16 cells. The shift of such a cell is that of two separate faces with the oxide between them, and not of a bonded gate stack.", "check_against_measurements": "This method missed its check: for six elements, differences between mean shifts were 0.32 V off, where 0.25 was allowed and predicting no change gives 0.44. That supports a large change's direction, and not its size. The other quantities are unchecked. No measured shift was compared for Ac. No measured shift was compared for P.", "limits": "There is no silicon channel, gate metal or fixed charge, and the layer was put at the interface by hand. The potentials have no explicit long-range electrostatics. PET-MAD's energies favour large dipoles more than r²SCAN's do, so it probably exaggerates differences between layers. The slab's free faces can set its gap. The melt's height is fixed by an assumed volume for each oxide, which the added thickness mostly repeats.", "note": "This is one small glass. Its step scatters from glass to glass by 0.6 to 1.2 V, depending on the layer, so only the mean of many is a prediction. A state's shares are as the DFT code divides it among the atoms, and another division would give other shares.", "zero_of_the_shifts": "The blank only adds HfO₂ to HfO₂, which should shift nothing, yet its vacuum step lies 0.26 ± 0.05 V from that of the stack with no layer, for an unknown cause. So the zero of these shifts is unsure by about that much, and those from the blank were mostly more negative than the measured ones.", "threshold_shift_of_all_cells_V": {"mean": -0.328, "standard_error": 0.091, "cells": 127, "mean_from_the_stack_with_no_layer": -0.067}, "r2SCAN": {"vacuum_step_hafnia_less_silica_eV": -1.453, "slab_gap_eV": 2.638, "highest_filled_state_shares": {"Si": 0.07, "O": 0.93, "Hf": 0.0, "P": 0.0, "Ac": 0.0}, "lowest_empty_state_shares": {"Si": 0.0, "O": 0.42, "Hf": 0.56, "P": 0.0, "Ac": 0.02}, "threshold_shift_V": 0.057, "largest_force_left_eV_per_angstrom": 0.112, "dopants": {"Ac": {"effective_coordination_number": 5.56, "oxygen_bond_angstrom": 2.555, "share_of_its_oxygens_on_Si": 0.25, "share_of_its_oxygens_on_Hf": 0.8}, "P": {"effective_coordination_number": 3.97, "oxygen_bond_angstrom": 1.532, "share_of_its_oxygens_on_Si": 0.5, "share_of_its_oxygens_on_Hf": 0.5}}, "Si_O_Si_bridges": 42, "oxygens_on_one_Si": 13, "O_O_bonds": 0}, "structure_from_the_learned_potentials": {"cell_angstrom": [10.5, 10.5, 30.0], "elements": "Si O O Si O O O O O O O O O O Si O O O O Si O Si O Si O O O Si O O Si O Si Si O O O O O Si O O Si Si Si Si Si O O O O O O Si Si O O O Si Si Si Si O O O O O O Si Si O O O O Hf O O Hf Hf O O Hf O O O O O Hf Hf O O Hf Hf O O Hf O O O O O Hf O O O Hf Hf Hf O O Hf O O O Hf O O O O O O O O Hf O Hf Hf Hf Hf O O O O O O O O Hf Hf Hf Hf O O O P O O P O O O Ac Ac O O O Ac P O O O P O O O Ac O O", "tags": "100111110011010010000000101011011001100100010100000110010011110011111001221221222221111112221121211121212221121212221122112211212111221212221111111111111111111111111111", "positions_angstrom": [[4.786, 5.014, 9.701], [6.033, 1.217, 6.271], [3.886, 8.082, 8.587], [3.83, 5.32, 14.35], [1.802, 10.119, 11.401], [6.348, 2.758, 12.71], [9.418, 0.513, 9.948], [3.325, 4.54, 9.835], [4.447, 2.524, 7.998], [1.002, 2.716, 5.234], [3.107, 3.909, 13.855], [8.488, 8.518, 13.562], [8.086, 0.843, 7.957], [1.906, 7.818, 9.902], [3.244, 1.565, 8.527], [6.092, 9.52, 7.803], [2.14, 2.087, 12.643], [9.304, 9.105, 8.006], [6.905, 5.936, 6.0], [1.547, 9.244, 5.838], [5.449, 5.414, 8.25], [9.769, 4.477, 8.467], [0.288, 3.91, 7.367], [2.596, 6.413, 5.961], [6.395, 9.852, 12.647], [10.462, 9.365, 5.559], [7.896, 8.939, 10.7], [6.982, 0.121, 6.973], [7.24, 1.922, 10.348], [2.979, 6.328, 15.202], [2.14, 1.703, 5.849], [9.082, 3.078, 8.964], [9.824, 4.643, 11.296], [4.805, 9.402, 8.774], [7.857, 9.764, 5.905], [5.95, 4.193, 10.498], [9.838, 6.066, 12.176], [8.753, 5.523, 7.777], [1.642, 5.239, 5.363], [2.605, 1.029, 11.535], [5.622, 3.816, 6.098], [9.032, 7.354, 5.942], [8.516, 5.862, 6.213], [7.522, 8.678, 12.287], [4.952, 2.414, 6.447], [8.445, 1.657, 9.305], [9.152, 8.893, 6.371], [4.192, 6.049, 5.942], [2.104, 0.169, 5.297], [2.278, 7.878, 5.256], [9.487, 4.816, 5.352], [2.813, 1.682, 10.089], [10.239, 8.674, 10.507], [5.515, 5.344, 6.614], [2.284, 7.912, 8.338], [5.275, 9.672, 10.28], [2.138, 6.531, 7.516], [2.01, 1.713, 7.485], [9.134, 9.432, 9.656], [1.207, 8.657, 11.061], [1.582, 3.648, 13.026], [6.94, 3.232, 11.304], [3.814, 0.082, 8.365], [1.738, 9.137, 7.442], [10.236, 5.178, 9.828], [0.478, 3.647, 11.791], [8.357, 4.049, 11.505], [4.057, 0.519, 12.239], [5.006, 9.777, 11.832], [0.465, 4.179, 5.777], [3.65, 2.209, 5.5], [4.303, 8.32, 12.237], [7.314, 10.12, 24.699], [2.066, 3.109, 24.717], [10.12, 8.343, 20.577], [2.066, 10.114, 24.705], [4.509, 6.606, 24.766], [6.248, 5.33, 16.729], [5.938, 3.109, 23.225], [9.753, 3.113, 24.763], [7.313, 3.116, 24.693], [0.693, 10.114, 23.233], [9.755, 6.616, 24.757], [5.761, 8.222, 19.101], [4.58, 6.275, 17.479], [8.444, 9.741, 20.391], [3.776, 4.568, 19.951], [7.556, 5.018, 20.586], [1.774, 4.939, 20.572], [2.066, 6.616, 24.715], [4.509, 3.104, 24.76], [0.695, 3.115, 23.242], [4.701, 6.394, 19.463], [0.905, 3.371, 21.107], [10.078, 4.864, 22.947], [7.196, 1.108, 20.459], [2.102, 8.362, 22.753], [8.041, 1.555, 18.699], [0.359, 0.376, 17.77], [9.458, 2.01, 15.704], [7.35, 8.363, 22.748], [6.994, 8.36, 20.652], [10.077, 8.365, 22.941], [5.534, 1.091, 19.247], [2.105, 4.866, 22.76], [8.608, 8.364, 24.33], [3.358, 1.356, 24.338], [2.439, 0.853, 17.302], [5.993, 6.534, 21.13], [7.352, 4.872, 22.744], [7.788, 2.281, 16.903], [4.509, 10.106, 24.763], [0.664, 6.673, 21.127], [9.755, 10.114, 24.756], [8.605, 1.364, 24.327], [7.349, 1.365, 22.741], [0.813, 9.83, 21.085], [8.472, 6.972, 20.426], [10.077, 1.367, 22.943], [4.822, 1.357, 22.942], [5.943, 10.077, 21.166], [1.184, 7.818, 12.478], [4.827, 4.86, 22.95], [3.358, 8.356, 24.339], [5.799, 3.186, 17.25], [9.88, 4.902, 17.857], [8.605, 4.864, 24.33], [8.967, 7.776, 15.487], [5.939, 10.11, 23.231], [9.035, 4.366, 19.57], [7.213, 6.971, 15.993], [3.212, 2.202, 18.467], [2.102, 1.369, 22.753], [4.826, 8.358, 22.948], [3.039, 7.338, 19.834], [7.315, 6.615, 24.709], [8.11, 4.305, 16.8], [0.696, 6.615, 23.238], [5.944, 6.61, 23.236], [3.361, 4.857, 24.343], [4.944, 3.042, 19.051], [3.963, 0.518, 16.07], [9.824, 6.591, 16.916], [6.701, 1.046, 15.852], [0.527, 6.532, 13.051], [5.156, 4.717, 15.126], [6.422, 3.077, 20.83], [0.342, 2.647, 15.591], [0.494, 3.623, 16.771], [4.514, 5.972, 12.974], [0.482, 3.444, 14.283], [5.663, 9.925, 17.294], [4.932, 2.11, 14.371], [0.074, 8.567, 18.622], [0.003, 6.816, 14.434], [1.493, 1.655, 15.632], [3.144, 9.598, 20.622], [10.273, 9.527, 17.408], [6.332, 5.05, 18.954], [8.778, 9.385, 16.982], [1.592, 5.447, 13.0], [5.085, 6.979, 11.992], [4.956, 6.543, 10.567], [6.573, 7.273, 12.313], [0.494, 8.913, 16.183], [2.072, 7.144, 17.202], [1.166, 5.392, 18.68], [3.074, 9.658, 18.189]]}, "structure_after_r2SCAN": {"cell_angstrom": [10.5, 10.5, 30.0], "elements": "Si O O Si O O O O O O O O O O Si O O O O Si O Si O Si O O O Si O O Si O Si Si O O O O O Si O O Si Si Si Si Si O O O O O O Si Si O O O Si Si Si Si O O O O O O Si Si O O O O Hf O O Hf Hf O O Hf O O O O O Hf Hf O O Hf Hf O O Hf O O O O O Hf O O O Hf Hf Hf O O Hf O O O Hf O O O O O O O O Hf O Hf Hf Hf Hf O O O O O O O O Hf Hf Hf Hf O O O P O O P O O O Ac Ac O O O Ac P O O O P O O O Ac O O", "tags": "100111110011010010000000101011011001100100010100000110010011110011111001221221222221111112221121211121212221121212221122112211212111221212221111111111111111111111111111", "positions_angstrom": [[4.983, 5.06, 9.777], [6.033, 1.217, 6.271], [3.886, 8.082, 8.587], [4.074, 5.393, 14.211], [1.967, 10.14, 11.407], [6.462, 2.854, 12.682], [9.485, 0.57, 9.901], [3.599, 4.511, 10.162], [4.447, 2.524, 7.998], [1.002, 2.716, 5.234], [3.298, 3.985, 13.826], [8.728, 8.558, 13.445], [8.086, 0.843, 7.957], [1.9, 7.809, 9.892], [3.244, 1.565, 8.527], [6.092, 9.52, 7.803], [2.356, 2.126, 12.646], [9.304, 9.105, 8.006], [6.905, 5.936, 6.0], [1.547, 9.244, 5.838], [5.449, 5.414, 8.25], [9.769, 4.477, 8.467], [0.288, 3.91, 7.367], [2.596, 6.413, 5.961], [6.561, 9.876, 12.614], [10.462, 9.365, 5.559], [7.97, 8.965, 10.625], [6.982, 0.121, 6.973], [7.276, 1.934, 10.353], [3.282, 6.513, 14.976], [2.14, 1.703, 5.849], [9.049, 3.103, 8.93], [10.014, 4.61, 11.278], [4.805, 9.402, 8.774], [7.857, 9.764, 5.905], [6.314, 4.378, 10.447], [10.03, 6.047, 12.137], [8.753, 5.523, 7.777], [1.642, 5.239, 5.363], [2.761, 1.057, 11.536], [5.622, 3.816, 6.098], [9.032, 7.354, 5.942], [8.516, 5.862, 6.213], [7.696, 8.716, 12.23], [4.952, 2.414, 6.447], [8.457, 1.671, 9.289], [9.152, 8.893, 6.371], [4.192, 6.049, 5.942], [2.104, 0.169, 5.297], [2.278, 7.878, 5.256], [9.487, 4.816, 5.352], [2.852, 1.713, 10.082], [10.323, 8.812, 10.548], [5.515, 5.344, 6.614], [2.284, 7.912, 8.338], [5.339, 9.686, 10.254], [2.138, 6.531, 7.516], [2.01, 1.713, 7.485], [9.209, 9.484, 9.633], [1.302, 8.717, 11.058], [1.814, 3.702, 12.952], [7.112, 3.28, 11.3], [3.814, 0.082, 8.365], [1.738, 9.137, 7.442], [10.318, 5.167, 9.793], [0.723, 3.659, 11.703], [8.602, 3.935, 11.556], [4.224, 0.556, 12.202], [5.16, 9.81, 11.816], [0.465, 4.179, 5.777], [3.65, 2.209, 5.5], [4.493, 8.342, 12.25], [7.67, 10.238, 24.43], [2.422, 3.227, 24.448], [10.423, 8.456, 20.358], [2.422, 10.232, 24.436], [4.865, 6.724, 24.497], [6.561, 5.415, 16.514], [6.294, 3.227, 22.956], [10.109, 3.231, 24.494], [7.669, 3.234, 24.424], [1.049, 10.232, 22.964], [10.111, 6.734, 24.488], [5.93, 8.398, 18.936], [4.928, 6.533, 17.207], [8.765, 9.841, 20.134], [4.09, 4.605, 19.616], [7.839, 5.124, 20.326], [2.101, 5.058, 20.274], [2.422, 6.734, 24.446], [4.866, 3.222, 24.492], [1.051, 3.233, 22.973], [5.017, 6.457, 19.193], [1.26, 3.483, 20.847], [10.435, 4.982, 22.678], [7.481, 1.247, 20.164], [2.458, 8.48, 22.484], [8.393, 1.731, 18.47], [0.549, 0.432, 17.537], [9.591, 1.938, 15.344], [7.706, 8.481, 22.479], [7.303, 8.485, 20.38], [10.433, 8.483, 22.672], [5.826, 1.164, 19.011], [2.461, 4.984, 22.491], [8.964, 8.482, 24.061], [3.714, 1.474, 24.069], [2.65, 0.747, 16.964], [6.289, 6.646, 20.866], [7.708, 4.99, 22.475], [7.987, 2.257, 16.656], [4.865, 10.224, 24.494], [0.963, 6.764, 20.867], [10.111, 10.232, 24.487], [8.961, 1.482, 24.058], [7.705, 1.483, 22.472], [1.165, 9.914, 20.824], [8.764, 7.078, 20.192], [10.434, 1.485, 22.674], [5.178, 1.475, 22.673], [6.276, 10.187, 20.929], [1.313, 7.865, 12.454], [5.183, 4.978, 22.681], [3.714, 8.474, 24.07], [6.04, 3.261, 16.986], [10.125, 4.844, 17.64], [8.961, 4.982, 24.061], [9.252, 7.817, 15.361], [6.296, 10.228, 22.962], [9.346, 4.454, 19.389], [7.402, 7.163, 15.835], [3.473, 2.155, 18.032], [2.458, 1.487, 22.484], [5.182, 8.476, 22.679], [3.3, 7.28, 19.605], [7.671, 6.733, 24.44], [8.36, 4.306, 16.525], [1.052, 6.733, 22.969], [6.3, 6.728, 22.967], [3.717, 4.975, 24.074], [5.128, 2.998, 18.717], [4.094, 0.304, 15.699], [9.992, 6.591, 16.787], [6.839, 0.948, 15.776], [0.736, 6.529, 12.977], [5.399, 4.818, 14.978], [6.73, 3.203, 20.577], [0.488, 2.554, 15.385], [0.597, 3.361, 16.686], [4.732, 5.935, 12.789], [0.701, 3.537, 14.213], [5.846, 9.451, 16.696], [5.058, 2.159, 14.34], [0.33, 8.617, 18.389], [0.255, 6.755, 14.384], [1.635, 1.555, 15.335], [3.547, 9.623, 20.322], [10.459, 9.584, 17.216], [6.69, 5.229, 18.645], [8.958, 9.42, 16.848], [1.831, 5.491, 12.857], [5.291, 7.029, 11.918], [5.187, 6.673, 10.467], [6.766, 7.307, 12.295], [0.631, 8.968, 15.956], [2.282, 7.213, 17.002], [1.443, 5.358, 18.375], [3.228, 9.566, 17.892]]}, "run_times": ["melt and quench of 2 cells with the learned potential PET-MAD, 64 runs (168 atoms): 2,144 to 7,727 s each on 4 vCPUs (AMD EPYC, Intel Xeon).", "r²SCAN relaxation, 127 runs (168 atoms): 392 to 2,006 s each on 16 vCPUs (AMD EPYC, Intel Xeon).", "HSE06 single point, 4 runs (168 atoms): 931 to 1,715 s each on 16 vCPUs (AMD EPYC, Intel Xeon)."]}